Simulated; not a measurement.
{"formula": "Nb2MnFe5B2", "space_group": "P4/mbm", "property": "magnetic ground state among collinear orders", "method": {"name": "r²SCAN", "program": "dft", "known_error": "On metals of V to Ni other than oxides and halides in our tests, it told rightly whether a magnet has a net moment or is an antiferromagnet in 82 of 96, made strong magnets' net moments 14% too large on average, and gave moments to 13 of 22 that have no magnetic order. Its competing phases and elements may have used any of our builds. Put on one zero, their energies agreed within 0.13 meV per atom in nine of ten, but about one magnetic run in fifty ended in another state."}, "notes": ["The moments are spins alone, and a site's is that within a sphere whose radius is about 0.4 of its atom's shortest bond.", "A label such as Fe1 counts that element's sites, in the structure's order.", "r²SCAN puts the magnetic metals Cr, Fe and Co too low in energy beside many of their compounds, so one that has been made can seem unstable, most of all where that element is among its competing phases.", "Plain r²SCAN's moments in the antiferromagnetic metals that we tested were about right where the measured ones are large, but 1 to 2 μB too high where those are about 2 μB or less. Plain r²SCAN also gives moments, small or large, to many metals that have no magnetic order."], "caution": "Some of these results are doubtful; see the notes after them.", "structure": {"cell": {"a": 8.539, "c": 3.034}, "sites": [["Nb", "4g", 0.1762, 0.6762, 0], ["Mn", "2a", 0, 0, 0], ["Fe", "2c", 0, 0.5, 0.5], ["Fe", "8j", 0.0671, 0.2181, 0.5], ["B", "4g", 0.3793, 0.8793, 0]], "relaxed_in": "r²SCAN", "starting_structure": "a calculated one from the Alexandria database"}, "values": {"magnetic_order": "antiferromagnetic", "kind_of_order_is_decided_in_this_method": true, "net_moment_μB_per_formula_unit": 0.0, "site_moments_μB": {"Nb": [0.04, -0.04], "Mn": [2.78, -2.78], "Fe1": [0.95, -0.95], "Fe2": [1.6, -1.6]}, "list_of_orders": [{"order": "the ground state's order (spins opposed in none of the Fe2–Mn pairs at 2.46 Å, half of the Fe1–Fe2 pairs at 2.50 Å and all of the Fe1–Fe1 pairs at 6.03 Å)", "energy_meV_per_magnetic_atom": -22}, {"order": "spins opposed in none of the Fe2–Mn pairs at 2.46 Å, half of the Fe1–Fe2 pairs at 2.50 Å and none of the Fe1–Fe1 pairs at 6.03 Å", "energy_meV_per_magnetic_atom": -22}, {"order": "spins opposed in 1/4 of the Fe2–Mn pairs at 2.46 Å, half of the Fe1–Fe2 pairs at 2.50 Å and all of the Fe1–Fe1 pairs at 6.03 Å", "energy_meV_per_magnetic_atom": -5.7}, {"order": "spins opposed in none of the Fe2–Mn pairs at 2.46 Å, all of the Fe1–Fe2 pairs at 2.50 Å and none of the Fe1–Fe1 pairs at 6.03 Å", "energy_meV_per_magnetic_atom": 0}, {"order": "spins opposed in all of the Fe2–Mn pairs at 2.46 Å, half of the Fe1–Fe2 pairs at 2.50 Å and none of the Fe1–Fe1 pairs at 6.03 Å", "energy_meV_per_magnetic_atom": 21}]}, "ground_state": {"method": "r²SCAN", "program": "dft", "energy_above_hull_meV_per_atom": 179}, "notes_on_the_results": {"notes": ["By their coarse meshes of k-points, the list's energies can be several meV off.", "Spins are opposed in half of the Fe1–Fe2 pairs at 2.47 Å and in all of the Fe2–Fe2 pairs at 2.59 Å.", "This is the lowest state found from 65 collinear starts. The list's distances and energies, per Mn or Fe atom, are from rougher runs with fewer k-points, on the structure relaxed from parallel spins. With the two compared states relaxed and with the full k-points, this state lies 27 meV per Mn or Fe atom below the state that parallel spins led to. Some spins of a parallel start turned over by themselves, so there is no relaxed parallel state to compare with. One of the rougher runs did end with its spins parallel on Mn with Fe1 and Fe2 opposed (0.6 to 1.1 μB on Fe), at +70 on the list's scale. The list leaves out further states, from +0.6 up.", "In its magnetic order, a distortion shifts atoms by up to 0.01 Å, which is averaged out in the structure that is given."]}}